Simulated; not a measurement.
{"formula": "AgBr", "space_group": "Fm-3m", "property": "the electronic and static permittivities, Born charges and optical vibrations at Γ", "method": {"name": "the dielectric response, starting from the crystal as relaxed in PBE", "program": "our DFT code", "run_in": "PBE", "as_run": ["Our DFT code calculated the response to a field and the vibrations at Γ by perturbation theory in PBE, for the relaxed crystal. The k-mesh may be coarse for the vibrations. It wasn't refined further, since a small error in their forces would change the static permittivity by under 4%."], "by_quantity": ["birefringence: PBE, of the electrons alone, at long wavelengths; in size", "refractive index: PBE, of the electrons alone, at long wavelengths"], "in_general": "Perturbation theory gives the electronic permittivity and, except in most magnets, the Born charges. Where it can't take the ground state's functional, another stands in. Harmonic vibrations give the ions' part. Against measurements, r²SCAN's electronic permittivity was typically 5% off (HSE06's 2%), at worst 31% high or 66% low, and the top frequency 3%. Across 120 crystals, r²SCAN's static permittivity was typically 4% off below 20, and 21% above. Our DFT code gives the electrons' response and force constants. A repeat uses VASP. Our own scripts take slopes where runs give only forces or Berry phases, impose symmetry and sum rules, find the modes, and apply Gonze and Lee's formulas."}, "notes": ["Our DFT code calculated the response to a field and the vibrations at Γ by perturbation theory in PBE, for the relaxed crystal. The k-mesh may be coarse for the vibrations. It wasn't refined further, since a small error in their forces would change the static permittivity by under 4%."], "values": {"electronic_permittivity": 5.92, "static_permittivity": 17.2, "refractive_index": 2.433, "birefringence": 0, "lowest_optical_vibration_at_Γ_in_cm⁻¹": 68, "highest_vibration_at_Γ_without_the_longitudinal_shift_in_cm⁻¹": 68, "highest_vibration_at_Γ_with_the_longitudinal_shift_in_cm⁻¹": 115}, "structure": {"cell": {"a": 5.841}, "sites": [["Ag", "4a", 0, 0, 0], ["Br", "4b", 0.5, 0.5, 0.5]], "relaxed_in": "PBE", "starting_structure": "a measured one from the Crystallography Open Database"}, "notes_on_the_results": {"notes": ["Electronic permittivity ε∞, with the ions held: 5.92. Well below the gap and above the vibrations, the mean gives a refractive index of 2.433.", "Born charges in e, as means over directions: Ag +1.55, Br −1.55.", "Static permittivity, with the ions free and the cell held: 17.2. The ions' part comes from the vibration at 68 cm⁻¹, whose kinetic energy is 57% Br and 43% Ag.", "Optical vibrations at Γ, without the longitudinal shift, in cm⁻¹: 68* (×3). Those marked * are infrared-active. With the field that a long polar wave brings, the highest frequency in any direction is 115 cm⁻¹."]}, "run_times": {"this_calculation": ["Our DFT code, PBE DFPT Γ-point phonons, permittivity and Born charges with their ground state (2 atoms, 7×7×7 k-mesh, 8×8×8 k-mesh for the field's response in a reduced basis): 9 s on 4 vCPUs (Intel Xeon)."]}}